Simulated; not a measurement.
{"formula": "Mg14GaSi", "space_group": "Amm2", "property": "Bader charges", "method": {"name": "r²SCAN, with Bader's analysis of the density", "program": "our DFT code", "known_error": "In our tests on over 100 crystals, our DFT code's and VASP's mean charges of an element differed by 0.01 e in the median, and by about 0.3 e at most, in perchlorates, where our DFT code's match a calculation with all the electrons."}, "notes": ["A Bader charge is not an oxidation state: in a salt it's usually smaller, and in an alloy it also counts how the atoms share the space.", "Our own script averages the atoms' charges, and gives any maximum of the density on a bond between two like atoms of a non-metal or metalloid to those atoms.", "Electrons between the atoms, as in an electride, count as an atom's unless the density has a maximum there."], "caution": "Some of these results are doubtful; see the notes after them.", "values": {"mean_charges_e": {"Mg": null, "Ga": -2.65, "Si": -3.06}, "mean_basin_volumes_Å3": {"Mg": 14.1, "Ga": 43.9, "Si": 46.7}, "electrons_outside_the_atoms_per_formula_unit": null}, "structure": {"cell": {"a": 10.016, "b": 6.345, "c": 10.749}, "sites": [["Mg", "2a", 0, 0, 0], ["Mg", "2a", 0, 0, 0.4996], ["Mg", "4c", 0.2507, 0, 0.6701], ["Mg", "4c", 0.2531, 0, 0.1697], ["Mg", "4d", 0, 0.2492, 0.2534], ["Mg", "4e", 0.5, 0.2494, 0.7426], ["Mg", "8f", 0.2674, 0.2485, 0.9234], ["Ga", "2b", 0.5, 0, 0.5036], ["Si", "2b", 0.5, 0, 0.0074]], "relaxed_in": "r²SCAN", "starting_structure": "a calculated one from the Alexandria database"}, "ground_state": {"method": "r²SCAN", "program": "our DFT code", "energy_above_hull_meV_per_atom": 90, "magnetic_order": "none"}, "notes_on_the_results": {"notes": ["The density has maxima away from the nuclei, whose 5.59 electrons per formula unit belong to no atom.", "Some are so faint that a small change of the density could remove them. Mg has +0.81 e with them and about +0.69 without, so its charge is not settled.", "The basins leave out 16% of the cell, where the density is under 0.001 electrons per bohr³ or belongs to no atom.", "The remaining notes are on the crystal's structure and ground state.", "Another structure of this formula, one from the Materials Project in space group P-6m2, lies 7 meV per atom below the crystal."]}, "run_times": {"this_property": ["Our DFT code, r²SCAN single point with Bader charges (16 atoms, 640 k-points): 42 s on 16 vCPUs (AMD EPYC)."]}}